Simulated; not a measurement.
{"formula": "InVMo2O8", "space_group": "P-3m1", "property": "magnetocrystalline anisotropy and orbital moments", "method": {"name": "r²SCAN with spin–orbit coupling, in the projected form, by second variation", "program": "dft", "known_error": "Our tests hardly cover such a crystal, and so don't give its error. r²SCAN has no unique form for spins that can tilt. On 60 random magnets with small cells, in the DFT code but with older PAW data and coarser k-meshes, the spin–orbit part in its multicollinear form, which we trust less, differed from the projected form's by a median of 21%, and had the other sign for 6. In the projected form, second variation came within 10% of self-consistent runs for 56 of the 58 of those that had both."}, "notes": ["These values belong to the calculated collinear order, which may well not be the real one, and another order would have others.", "Spin–orbit coupling is added to the collinear state by second variation. In r²SCAN the spin moments within atomic spheres are V ±1.43 μB. This calculation leaves out the U, so its moments and gap differ from the ground state's. Without spin–orbit coupling, and on a rough k-mesh, the gap is about 0.8 eV.", "The anisotropy is for 0 K, and includes the dipolar energy. We haven't tested the orbital moments against measurements.", "The remaining notes are on the crystal's structure and ground state.", "In our tests on oxides, the gap in r²SCAN with a U missed measured ones by 0.5 eV on average, and was about as often too wide as too narrow.", "r²SCAN+U can choose the wrong magnetic order, or give one to a crystal that really has none."], "caution": "Some of these results are doubtful; see the notes after them.", "values": {"anisotropy_constant_MJ_per_m3": -0.11, "anisotropy_energy_meV_per_magnetic_atom": -0.14, "easy_plane_at_right_angles_to": "[−0.07 −0.14 1]", "direction_is_clear_of_the_known_error": null, "orbital_moments_μB": {"spins along [−0.07 −0.14 1]": {"V": -0.038}, "spins along a": {"V": -0.048}}}, "structure": {"cell": {"a": 5.702, "c": 7.234}, "sites": [["In", "1a", 0, 0, 0], ["V", "1b", 0, 0, 0.5], ["Mo", "2d", "1/3", "2/3", 0.2598], ["O", "2d", "1/3", "2/3", 0.0218], ["O", "6i", 0.162, 0.838, 0.3374]], "relaxed_in": "r²SCAN+U (U = 1 eV on V and 2.7 eV on Mo)", "starting_structure": "a calculated one from the Open Quantum Materials Database"}, "ground_state": {"method": "r²SCAN+U", "program": "dft", "energy_above_hull_meV_per_atom": 193, "magnetic_order": "antiferromagnetic"}, "notes_on_the_results": {"notes": ["In the calculated order, spins are opposed in 2/3 of the V–V pairs at 5.70 Å and in all at 7.23 Å. The real crystal's pattern can be another.", "These values may be far off, even in sign, since it is an insulator whose V has 2 of one spin's d orbitals, and none of the other's, over 80% full.", "The spins come out lying in the plane at right angles to [−0.07 −0.14 1]. Along [−0.07 −0.14 1] they cost 0.135 meV per magnetic atom more, so K = −0.106 MJ/m³. In our tests on insulators semilocal functionals have missed by as much as this K, so which direction is easiest is in some doubt. The order has less symmetry than the crystal, and this is for the domain whose spins are reversed by the shortest step along [110] and kept by that along a.", "In meV per magnetic atom, the energy along a less that along [−0.07 −0.14 1] is made of −0.132 from spin–orbit coupling in second variation and −0.003 from the dipolar fields between the atoms (without a sample's shape). Half the change in each element's spin–orbit energy is In +0.003, V −0.120, Mo −0.010, O −0.004. That splits what two elements cause together equally between them, and would add up to the first part if second order were exact.", "Orbital moments are means over a site's atoms, projected on orthogonalised (Löwdin) atomic orbitals, in second variation, and positive where parallel to the atom's spin.", "The dipolar part is summed over the spin density of the run without spin–orbit coupling. It leaves out each atom's field on itself, taking an atom to be all the points that lie nearest to it. With touching spheres as the atoms, it would be −0.006 meV per magnetic atom, in place of −0.003.", "In its projected form, r²SCAN sees the spin density only along the direction that is being tested, so a tilt of the spins away from that direction has no exchange field.", "The finest k-mesh has 360 points, with a smearing of 0.05 eV. The directions are compared by their free energies at that smearing. The PAW data and the cutoff, of 594 eV, are the defaults of the DFT code.", "The remaining notes are on the crystal's structure and ground state.", "In its magnetic order, a distortion shifts atoms by up to 0.02 Å, which is averaged out in the structure that is given."]}, "run_times": {"this_property": ["r²SCAN single point, 2 runs (24 atoms, spin-polarised): 92 s (45 k-points) and 97 s (36 k-points) on 4 vCPUs (Intel Xeon).", "NumPy and SciPy, dipolar sum over the spin density: 58 s on 4 vCPUs (Intel Xeon).", "r²SCAN single point with force-theorem magnetic anisotropy, continued from the converged state (24 atoms, 45 k-points, 360-point k-mesh for the non-self-consistent bands, spin-polarised): 13 min on 4 vCPUs (Intel Xeon).", "Together these used 69 vCPU-minutes."]}}